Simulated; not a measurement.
{"defect": "Mg in place of Hf", "place": "10.6 Å from the electrode's outer plane at interface 2, in the monoclinic HfO₂", "stack": "monoclinic HfO₂(010) between Mo(110) electrodes with 5.6 more O per nm²", "series": ["Mg in place of the oxide's cation, in a stack of monoclinic HfO₂(010) between Mo(110) electrodes with 5.6 more O per nm², by its depth", "Impurities in place of the oxide's cation in the middle of the oxide, in a stack of monoclinic HfO₂(010) between Mo(110) electrodes with 5.6 more O per nm², by the element", "Mg in place of the oxide's cation in the middle of the oxide, for monoclinic HfO₂ between electrodes, by the electrode"], "model": "The clean cell has 255 atoms and an area of 107 Å², with sides of 10.6 and 10.2 Å. It repeats the electrode and the oxide with no vacuum, so it's a shorted capacitor with two interfaces, whose outer planes of metal are 21.5 Å apart. The electrode is 5 atomic planes of bcc Mo(110). It's strained by +2.5% and −1.0% in the plane, to fit the oxide, which has r²SCAN's lattice. The oxide has 6 O atoms beyond its formula for each interface. From interface 1 to 2, its planes of 8 cations have 14, 16, 16, 16, 16, 16, 16 and 14 O atoms before, between and after them. The learned potential PET-MAD annealed its faces from 2200 K, with springs that kept the electrode whole and the layers from mixing. r²SCAN took the lowest of 3 such stacks, tried 14 local disturbances on it (none of the last round lowered it by over 0.06 eV), and relaxed its atoms and period. It is one model, and a real interface has many structures.", "method": "Plane-wave PAW DFT, with waves that fade out about a cutoff of 510 eV and end at 561, a shifted 2×2×1 k-mesh and 0.2 eV of Gaussian smearing, extrapolated to none. The meta-GGA r²SCAN and the screened hybrid HSE06 each relaxed all the atoms, and the meta-GGA LAK is a single point on r²SCAN's structures. Each functional's last run had a search for lower electronic states, and a free spin unless a note says otherwise. A hybrid gives the oxide the widest gap of these, and is the least suited to the metal. The learned potential PET-MAD relaxed 14 starts at this site. r²SCAN relaxed 3 of the resulting forms, and then the lowest with its ions moved as for a higher and a lower charge. HSE06 began from r²SCAN's lowest, from any near rival of another charge, and with those moves if a level lay near the Fermi level. Before r²SCAN's lowest form was chosen, another learned potential relaxed 64 distortions of the best so far, which gave no new form to try. The lattice is the clean stack's. Every formation energy includes r²SCAN's step to a 4×4×1 mesh, which is −0.01 eV. The oxide's band edges are its bulk's in the same functional, lined up by the potential at its inner atoms. The cell is neutral, so any charge on the defect comes from the electrodes, whose Fermi level sets it. Every value is for this cell's 9.4 × 10¹³ defects per cm², with no correction to a lone defect. Inside the oxide that density favours smaller charges, lowers a positive defect's levels and raises a negative one's. No value has vibrations or temperature.", "known_errors": "Against 10 measured barriers for electrons, in stacks with stoichiometric interfaces, HSE06 was 1.34 eV off on average (42% of their size), mostly too low. That failed our check, as it did no better between like cases than predicting no change. Against 8 measured barriers for electrons, in stacks with oxidised interfaces, HSE06 was 0.80 eV off on average (25% of their size), mostly too low. That failed our check, as it did no better between like cases than predicting no change. A defect's shift of the barrier had the measured sign in 9 of 9 cases in HSE06, as a median over sites, though 7 of those medians were under 0.1 eV. No formation energy or size of a shift was checked. Where this model's barriers differ from a real gate's, a defect inside the oxide can take another charge there, and its energy differs by about its charge times that. In r²SCAN, doubling the cell's area (at one k-point) lowered the formation energies of charged defects inside the oxide by 0.07 to 0.21 eV in HfO₂ (four cases, averaging 3.5% of their mean size) and by 0.4 to 0.5 eV in SiO₂ (three, 23%). It moved two in amorphous Al₂O₃ by −0.1 and +0.7 eV, the second of which had rebuilt the small cell's glass, and two at an interface by up to 0.06 eV. A harder search, from other random starts, agreed within 0.02 eV in 22 of 23 sampled cases, and lowered one O vacancy in a glass by 1.4 eV (23%). Both used only PET-MAD. Further starts from another learned potential lowered 5 of 50 cases by over 0.1 eV, by a median of 0.4 eV (19%) and up to 4.8, and the method says whether this case had those. No search annealed, so a lower form can still be missed, above all in a glass.", "notes": ["In HSE06 the bonding also changed over 5 Å from the defect (Mo71–O77), which is particular to this model, and the bands' shifts include that dipole.", "By a continuum model that is good to about a factor of two, with a charge of −2 its periodic copies raise the formation energy by roughly 0.4 eV, against a lone defect's between the same electrodes."], "conventions": "A formation energy exchanges atoms with hcp Mg and hcp Hf. A solid element has its r²SCAN structure and no spin, and a hybrid's energy for a metal is a doubtful zero. Edges and peaks count from the Fermi level, and the near atoms' places from the defect, with z rising through the oxide from interface 1 to 2. The barrier runs from the Fermi level to the oxide's conduction edge, and HSE06's is for its own relaxed stack. The bands' shift fades towards a far electrode because the two are shorted. A peak is one in the density of Kohn–Sham states on the oxide's atoms near the defect, between −5 and +2.8 eV, and isn't a charge transition level. An orbital of both spins that lay wholly on those atoms would count as two states. The defect's charge state counts from the clean site, and is inferred from the count of electrons, the spin and the electrode's gain of Bader electrons, where those agree. Other charge states are given if they were found within 0.7 eV in r²SCAN, or 0.35 in HSE06. The electrode's gain is a tenth to four fifths of the charge, since the oxide's polarisation offsets part of it, and its outer layer can take part.", "the_site_in_the_clean_stack_in_r²SCAN": [{"atom": "Hf161", "bonds_angstrom": ["O 2.04", "O 2.05", "O 2.14", "O 2.14", "O 2.16", "O 2.23", "O 2.25"], "bader_charge": 2.73}], "formation_energy_eV": {"HSE06": 2.38, "LAK": 2.23, "r²SCAN": 2.26}, "inferred_charge_state": {"HSE06": "−2", "LAK": "−2", "r²SCAN": "−2"}, "electron_barrier_of_the_clean_interface_eV": {"HSE06": 1.55, "LAK": 1.36, "r²SCAN": 1.21}, "agreement_of_the_functionals": {"formation_energy": "the same sign in all, with a spread of 0.15 eV, or 7% of its mean size"}, "relaxed_structure": {"HSE06": {"bonds_angstrom": {"Mg256": {"O153": 2.01, "O177": 2.08, "O164": 2.15, "O149": 2.21, "O145": 2.27, "O175": 2.28}}, "new_bonds_between_host_atoms_angstrom": {"Mo71–O77": 2.31}, "largest_move_of_a_host_atom_angstrom": {"within 5 Å": 0.14, "beyond": 0.4}, "near_atoms_angstrom": {"Mg256": [0.0, 0.0, 0.0], "O153": [0.04, -1.72, -1.04], "O177": [0.96, -0.93, 1.59], "O164": [-1.76, -0.99, 0.73], "O149": [1.37, 0.99, -1.43], "O145": [-1.34, 0.99, -1.54], "O175": [-1.23, 1.51, 1.19], "O171": [1.53, 1.58, 1.16], "Hf156": [-1.67, -2.65, -0.38], "Hf180": [-2.57, 0.07, 2.17], "Hf139": [0.11, 2.31, -2.48], "Hf181": [2.65, 0.1, 2.16], "Hf158": [-2.5, 2.32, -0.36], "Hf187": [0.11, 2.31, 2.56], "Hf159": [2.73, 2.34, -0.37], "O140": [-2.61, -1.66, -1.91], "O155": [-0.8, 3.41, -1.04]}}, "r²SCAN": {"bonds_angstrom": {"Mg256": {"O153": 2.01, "O177": 2.08, "O164": 2.15, "O149": 2.2, "O145": 2.24, "O175": 2.28, "O171": 2.48}}, "largest_move_of_a_host_atom_angstrom": {"within 5 Å": 0.13, "beyond": 0.07}}}, "electrons": {"HSE06": {"oxide_edges_nearest_the_defect_in_the_clean_stack_eV": {"valence": -4.07, "conduction": 1.61}, "those_edges_as_the_layer_of_defects_shifts_them_eV": {"valence": -3.44, "conduction": 2.24}, "peaks_that_it_adds_in_that_gap": "none found", "bader_electrons_gained_by_the_electrode": -0.83, "bader_charges": {"Mg256": 1.77, "O153": -1.39, "O177": -1.38, "O164": -1.37, "O149": -1.42, "O145": -1.41, "O175": -1.43}, "their_changes_from_the_clean_stack": {"O153": -0.02, "O177": -0.02, "O164": -0.01, "O149": -0.02, "O145": 0.0, "O175": -0.02}, "spin_on_the_near_atoms_muB": 0.0, "shift_of_the_oxide's_bands_eV_by_distance_from_that_interface": {"4 Å": 0.27, "7 Å": 0.55, "11 Å": 0.63, "15 Å": 0.46, "17 Å": 0.22}}, "LAK": {"oxide_edges_nearest_the_defect_in_the_clean_stack_eV": {"valence": -3.39, "conduction": 1.41}, "those_edges_as_the_layer_of_defects_shifts_them_eV": {"valence": -2.72, "conduction": 2.08}, "peaks_that_it_adds_in_that_gap": "none found", "bader_electrons_gained_by_the_electrode": -0.79, "bader_charges": {"Mg256": 1.78, "O153": -1.39, "O177": -1.39, "O164": -1.38, "O149": -1.43, "O145": -1.42, "O175": -1.43}, "their_changes_from_the_clean_stack": {"O153": -0.02, "O177": -0.02, "O164": -0.01, "O149": -0.02, "O145": 0.0, "O175": -0.02}, "spin_on_the_near_atoms_muB": 0.0, "shift_of_the_oxide's_bands_eV_by_distance_from_that_interface": {"4 Å": 0.28, "7 Å": 0.57, "11 Å": 0.67, "15 Å": 0.51, "17 Å": 0.27}}, "r²SCAN": {"oxide_edges_nearest_the_defect_in_the_clean_stack_eV": {"valence": -3.32, "conduction": 1.26}, "those_edges_as_the_layer_of_defects_shifts_them_eV": {"valence": -2.68, "conduction": 1.91}, "peaks_that_it_adds_in_that_gap": "none found", "bader_electrons_gained_by_the_electrode": -0.74, "bader_charges": {"Mg256": 1.78, "O153": -1.36, "O177": -1.36, "O164": -1.35, "O149": -1.41, "O145": -1.4, "O175": -1.41}, "their_changes_from_the_clean_stack": {"O153": -0.03, "O177": -0.02, "O164": -0.01, "O149": -0.02, "O145": -0.01, "O175": -0.02}, "spin_on_the_near_atoms_muB": 0.0, "shift_of_the_oxide's_bands_eV_by_distance_from_that_interface": {"4 Å": 0.27, "7 Å": 0.55, "11 Å": 0.64, "15 Å": 0.49, "17 Å": 0.26}}}, "run_times": ["search of the defect's forms with the learned potential PET-MAD (255 atoms): 152 s on 16 vCPUs (AMD EPYC).", "relaxation with r²SCAN (255 atoms): 154 s on 16 vCPUs (AMD EPYC).", "single point with r²SCAN, 4 runs (255 atoms): 282 to 1,789 s each on 32 vCPUs (AMD EPYC, Intel Xeon).", "relaxation with r²SCAN, 5 runs (255 atoms): 495 to 1,205 s each on 32 vCPUs (AMD EPYC, AMD EPYC 9755, Intel Xeon).", "relaxations with a learned potential, and not DFT (255 atoms): 11 s on one shared H100.", "single point with HSE06, 2 runs (255 atoms): 253 to 272 s each on one H100.", "relaxation with HSE06 (255 atoms): 40 s on one H200.", "single point with HSE06 (255 atoms): 215 s on one H200.", "relaxation with HSE06 (255 atoms): 3,611 s on 60 vCPUs (AMD EPYC).", "relaxation with HSE06 (255 atoms): 46 s on one H100.", "single point with LAK, 2 runs (255 atoms): 1,455 to 1,572 s each on 32 vCPUs (AMD EPYC)."]}